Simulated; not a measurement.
{"series": "Ions by the loss of Et from SnEtX2, in the gas", "what_changes": "the ligand X", "about": "These values are gathered from the members' own records, and the series may have further members that aren't given here. A pair of members is compared in the methods that have both. The methods disagree on it if two put it in opposite orders, each by more than any stated margin, and it's otherwise too close to tell if one is within that margin. Signs are counted likewise. A percentage is null where the mean size is within the margin. Agreement between methods doesn't show that they're right.", "quantities": [{"quantity": "the threshold at 0 K of dissociative attachment, with the electron on what is lost, in eV", "methods_and_checks": ["A threshold is the least energy that an electron has to bring for the parts at rest, with no barrier or resonance calculated, and a negative one means that the step gives out energy. Single points in PySCF, in a triple-zeta basis with diffuse functions (quadruple zeta for CCSD(T)), on ωB97X-D3(BJ) structures, with a shared spin–orbit shift and, unless the value is vertical, zero-point energy. A member may never have been made. Each ion has the lowest form that any start reached. Other isomers weren't searched for, and may lie lower. Thresholds of attachment aren't checked against measurements."], "members": [{"member": "e⁻ + SnH2Et → SnH2 + C2H5⁻ (X = H)", "ωB97M-V": 1.79, "PBE0-D3(BJ)": 1.95, "r²SCAN-D4": 1.94, "B2GP-PLYP-D3(BJ)": 1.86, "CCSD(T)": 1.77}, {"member": "e⁻ + SnMe2Et → SnMe2 + C2H5⁻ (X = Me)", "ωB97M-V": 1.72, "PBE0-D3(BJ)": 1.87, "r²SCAN-D4": 1.84, "B2GP-PLYP-D3(BJ)": 1.76, "CCSD(T)": 1.71}, {"member": "e⁻ + SnEtCl2 → SnCl2 + C2H5⁻ (X = Cl)", "ωB97M-V": 1.11, "PBE0-D3(BJ)": 1.27, "r²SCAN-D4": 1.25, "B2GP-PLYP-D3(BJ)": 1.15, "CCSD(T)": 1.08}], "agreement": {"margin": 0.05, "all methods": {"on_each_member's_sign": {"agree": 3, "disagree": 0}, "on_each_pair's_order": {"agree": 3, "disagree": 0}}, "PBE0-D3(BJ) against ωB97M-V": {"on_each_member's_sign": {"agree": 3, "disagree": 0}, "on_each_pair's_order": {"agree": 3, "disagree": 0}, "mean_difference": 0.157, "mean_absolute_difference_as_percent_of_the_mean_size": 10.2, "mean_absolute_difference_in_changes_between_members_as_percent_of_their_mean_size": 1.5}, "r²SCAN-D4 against ωB97M-V": {"on_each_member's_sign": {"agree": 3, "disagree": 0}, "on_each_pair's_order": {"agree": 3, "disagree": 0}, "mean_difference": 0.137, "mean_absolute_difference_as_percent_of_the_mean_size": 8.9, "mean_absolute_difference_in_changes_between_members_as_percent_of_their_mean_size": 4.4}, "B2GP-PLYP-D3(BJ) against ωB97M-V": {"on_each_member's_sign": {"agree": 3, "disagree": 0}, "on_each_pair's_order": {"agree": 3, "disagree": 0}, "mean_difference": 0.05, "mean_absolute_difference_as_percent_of_the_mean_size": 3.2, "mean_absolute_difference_in_changes_between_members_as_percent_of_their_mean_size": 4.4}, "CCSD(T) against ωB97M-V": {"on_each_member's_sign": {"agree": 3, "disagree": 0}, "on_each_pair's_order": {"agree": 3, "disagree": 0}, "mean_difference": -0.02, "mean_absolute_difference_as_percent_of_the_mean_size": 1.3, "mean_absolute_difference_in_changes_between_members_as_percent_of_their_mean_size": 2.9}}}, {"quantity": "the threshold at 0 K of dissociative ionisation, in eV", "methods_and_checks": ["A threshold is the least energy that an electron has to bring for the parts at rest, with no barrier or resonance calculated, and a negative one means that the step gives out energy. Single points in PySCF, in a triple-zeta basis with diffuse functions (quadruple zeta for CCSD(T)), on ωB97X-D3(BJ) structures, with a shared spin–orbit shift and, unless the value is vertical, zero-point energy. A member may never have been made. Each ion has the lowest form that any start reached. Other isomers weren't searched for, and may lie lower. The check that follows covers only the members that are marked as within it. On 16 measured thresholds of dissociative ionisation (of halomethanes, three hydrides and three carbonyls), ωB97M-V is off by a mean of 0.25 eV (2.1%), which passes the limit of 3% that was set beforehand, as do its trends."], "members": [{"member": "e⁻ + SnH2Et → SnH2⁺ (as loosely held pieces) + C2H5 + 2 e⁻ (X = H)", "note": "SnH2⁺ has 2 stretched or broken Sn–H bonds (2.47 Å) and 1 new H–H contact at a bonding distance (0.76 Å). Without the long bonds, its pieces are Sn (Hirshfeld charge +0.86) and H2 (Hirshfeld charge +0.14). So this value isn't comparable with an intact ion's.", "ωB97M-V": 9.26, "PBE0-D3(BJ)": 9.31, "r²SCAN-D4": 9.32, "B2GP-PLYP-D3(BJ)": 9.14, "CCSD(T)": 9.3}, {"member": "e⁻ + SnMe2Et → SnMe2⁺ + C2H5 + 2 e⁻ (X = Me)", "ωB97M-V": 9.13, "PBE0-D3(BJ)": 9.05, "r²SCAN-D4": 8.96, "B2GP-PLYP-D3(BJ)": 9.08, "CCSD(T)": 9.25}, {"member": "e⁻ + SnEtCl2 → SnCl2⁺ + C2H5 + 2 e⁻ (X = Cl)", "ωB97M-V": 10.81, "PBE0-D3(BJ)": 10.73, "r²SCAN-D4": 10.63, "B2GP-PLYP-D3(BJ)": 10.78, "CCSD(T)": 10.86}], "agreement": {"margin": 0.05, "all methods": {"on_each_member's_sign": {"agree": 3, "disagree": 0}, "on_each_pair's_order": {"agree": 2, "disagree": 0, "too_close_to_tell": 1}}, "PBE0-D3(BJ) against ωB97M-V": {"on_each_member's_sign": {"agree": 3, "disagree": 0}, "on_each_pair's_order": {"agree": 3, "disagree": 0}, "mean_difference": -0.0367, "mean_absolute_difference_as_percent_of_the_mean_size": 0.7, "mean_absolute_difference_in_changes_between_members_as_percent_of_their_mean_size": 7.7}, "r²SCAN-D4 against ωB97M-V": {"on_each_member's_sign": {"agree": 3, "disagree": 0}, "on_each_pair's_order": {"agree": 3, "disagree": 0}, "mean_difference": -0.0967, "mean_absolute_difference_as_percent_of_the_mean_size": 1.4, "mean_absolute_difference_in_changes_between_members_as_percent_of_their_mean_size": 14.3}, "B2GP-PLYP-D3(BJ) against ωB97M-V": {"on_each_member's_sign": {"agree": 3, "disagree": 0}, "on_each_pair's_order": {"agree": 3, "disagree": 0}, "mean_difference": -0.0667, "mean_absolute_difference_as_percent_of_the_mean_size": 0.7, "mean_absolute_difference_in_changes_between_members_as_percent_of_their_mean_size": 5.4}, "CCSD(T) against ωB97M-V": {"on_each_member's_sign": {"agree": 3, "disagree": 0}, "on_each_pair's_order": {"agree": 2, "disagree": 0, "too_close_to_tell": 1}, "mean_difference": 0.07, "mean_absolute_difference_as_percent_of_the_mean_size": 0.7, "mean_absolute_difference_in_changes_between_members_as_percent_of_their_mean_size": 4.8}}}, {"quantity": "the threshold at 0 K of dissociative attachment, with the electron on what remains, in eV", "methods_and_checks": ["A threshold is the least energy that an electron has to bring for the parts at rest, with no barrier or resonance calculated, and a negative one means that the step gives out energy. Single points in PySCF, in a triple-zeta basis with diffuse functions (quadruple zeta for CCSD(T)), on ωB97X-D3(BJ) structures, with a shared spin–orbit shift and, unless the value is vertical, zero-point energy. A member may never have been made. Each ion has the lowest form that any start reached. Other isomers weren't searched for, and may lie lower. Thresholds of attachment aren't checked against measurements."], "members": [{"member": "e⁻ + SnH2Et → SnH2⁻ + C2H5 (X = H)", "ωB97M-V": 0.41, "PBE0-D3(BJ)": 0.33, "r²SCAN-D4": 0.16, "B2GP-PLYP-D3(BJ)": 0.41, "CCSD(T)": 0.38}, {"member": "e⁻ + SnMe2Et → SnMe2⁻ + C2H5 (X = Me)", "ωB97M-V": 0.76, "PBE0-D3(BJ)": 0.7, "r²SCAN-D4": 0.52, "B2GP-PLYP-D3(BJ)": 0.71, "CCSD(T)": 0.73}, {"member": "e⁻ + SnEtCl2 → SnCl2⁻ + C2H5 (X = Cl)", "ωB97M-V": -0.73, "PBE0-D3(BJ)": -0.73, "r²SCAN-D4": -0.84, "B2GP-PLYP-D3(BJ)": -0.75, "CCSD(T)": -0.73}], "agreement": {"margin": 0.05, "all methods": {"on_each_member's_sign": {"agree": 3, "disagree": 0}, "on_each_pair's_order": {"agree": 3, "disagree": 0}}, "PBE0-D3(BJ) against ωB97M-V": {"on_each_member's_sign": {"agree": 3, "disagree": 0}, "on_each_pair's_order": {"agree": 3, "disagree": 0}, "mean_difference": -0.0467, "mean_absolute_difference_as_percent_of_the_mean_size": 7.4, "mean_absolute_difference_in_changes_between_members_as_percent_of_their_mean_size": 5.4}, "r²SCAN-D4 against ωB97M-V": {"on_each_member's_sign": {"agree": 3, "disagree": 0}, "on_each_pair's_order": {"agree": 3, "disagree": 0}, "mean_difference": -0.2, "mean_absolute_difference_as_percent_of_the_mean_size": 31.6, "mean_absolute_difference_in_changes_between_members_as_percent_of_their_mean_size": 9.4}, "B2GP-PLYP-D3(BJ) against ωB97M-V": {"on_each_member's_sign": {"agree": 3, "disagree": 0}, "on_each_pair's_order": {"agree": 3, "disagree": 0}, "mean_difference": -0.0233, "mean_absolute_difference_as_percent_of_the_mean_size": 3.7, "mean_absolute_difference_in_changes_between_members_as_percent_of_their_mean_size": 3.4}, "CCSD(T) against ωB97M-V": {"on_each_member's_sign": {"agree": 3, "disagree": 0}, "on_each_pair's_order": {"agree": 3, "disagree": 0}, "mean_difference": -0.02, "mean_absolute_difference_as_percent_of_the_mean_size": 3.2, "mean_absolute_difference_in_changes_between_members_as_percent_of_their_mean_size": 2.0}}}]}